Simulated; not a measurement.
{"formula": "FeSi2", "space_group": "Cmce", "property": "sound speeds, the Debye temperature, and rough estimates of the thermal conductivity", "method": {"name": "Christoffel's equation for sound, starting from the crystal as relaxed in r²SCAN", "program": "dft", "run_in": "r²SCAN", "by_quantity": ["Debye temperature, longitudinal speed of sound, transverse speed of sound: r²SCAN, from the elastic constants"], "in_general": "The elastic constants, from strained cells in the ground state's own method, give the speeds and the Debye temperature. Cahill's model gives the conductivity of a glass, and Slack's formula a rough one for the crystal, with no scattering calculated and the anharmonicity guessed from Poisson's ratio. In our test on 51 measured crystals, with r²SCAN's elastic constants, Slack's was typically off by a factor of 2.6, either way. The ground state's own program gives the stresses. Our own scripts fit the elastic constants to them, and apply the published formulas."}, "structure": {"cell": {"a": 9.815, "b": 7.704, "c": 7.755}, "sites": [["Fe", "8d", 0.2168, 0, 0], ["Fe", "8f", 0, 0.1932, 0.1878], ["Si", "16g", 0.1267, 0.0444, 0.727], ["Si", "16g", 0.1282, 0.2265, 0.4506]], "relaxed_in": "r²SCAN", "starting_structure": "a measured one from the Crystallography Open Database"}, "values": {"longitudinal_sound_speed_of_a_polycrystal_in_km/s": 8.81, "shear_sound_speed_of_a_polycrystal_in_km/s": 5.39, "Debye_mean_of_the_sound_speeds_in_km/s": 5.95, "highest_sound_speed_in_any_direction_in_km/s": 9.09, "lowest_sound_speed_in_any_direction_in_km/s": 5.24, "acoustic_impedance_of_a_polycrystal_in_MRayl": 44.7, "Debye_temperature_from_the_elastic_constants_in_K": 769, "least_lattice_thermal_conductivity_at_300_K_by_Cahill's_model_in_W/(m_K)": 1.47, "lattice_thermal_conductivity_at_300_K_by_Slack's_formula_in_W/(m_K)": 30.9}, "notes_on_the_results": {"notes": ["Sound, from the elastic constants by the DFT code's r²SCAN: in a polycrystal 8.81 km/s lengthwise and 5.39 in shear, from a bulk modulus of 197 GPa, a shear modulus of 147 GPa and a density of 5.08 g/cm³. Its acoustic impedance is 44.7 MRayl.", "The three waves' speeds in km/s are 8.52, 5.32 and 5.24 along a; 9.07, 5.50 and 5.32 along b; 9.00, 5.50 and 5.24 along c. Over all directions they range from 5.24 to 9.09.", "Debye temperature: 769 K, from a mean speed of 5.95 km/s, which is over the single crystal's directions and weights the slowest waves most.", "Cahill's model gives 1.47 W/(m K) at 300 K for the conductivity that its lattice would have as a glass, which is roughly the least that it could have.", "Slack's formula gives 31 W/(m K) at 300 K, for 24 atoms in the primitive cell and a Grüneisen parameter of 1.29, which is only guessed from Poisson's ratio, 0.20. No scattering of phonons was calculated."]}, "run_times": {"this_calculation": ["r²SCAN relaxation in a fixed cell for the elastic constants, 4 runs (24 atoms, 192 k-points, 4 steps): 2.5 to 3.2 min each on 4 vCPUs (Intel Xeon), summing to 11 min.", "r²SCAN relaxation in a fixed cell for the elastic constants, 2 runs (24 atoms, 192 k-points, 4 steps): 27 to 37 s each on 16 vCPUs.", "Together these used 62 vCPU-minutes."]}}